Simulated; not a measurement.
{"formula": "BiInO3", "space_group": "Pna2_1", "property": "Seebeck coefficient against doping and temperature", "of": {"carriers": "electrons"}, "method": {"name": "Boltzmann equation at a constant relaxation time, on r²SCAN's bands with spin–orbit coupling", "program": "The DFT code and BoltzTraP2 26.3.1", "known_error": "In our only tests with gaps over 1 eV in r²SCAN, on three oxides and TiCoSb, whose gaps reach 2.2 eV, it fell short of all 14 measured coefficients, typically by a third. Our checks add no k-points between the lines that a note describes, so a value can occasionally be off by several times what they show, above all where many bands cross near an edge, as in a supercell."}, "notes": ["Each mass is that of one parabolic band with as many electrons and the same conductivity or Seebeck coefficient.", "The values without an axis are for grains of all orientations side by side.", "While one sign of carrier conducts, the coefficient depends on how the relaxation time changes with energy, and not on its length. The second set of values has scattering in proportion to the density of states, which in doped crystals missed measurements by more, nearly always falling short, and sometimes had the wrong sign.", "Doping only moves the Fermi level in the static crystal's bands, which is crude at 10²¹ per cm³. Phonon drag and polarons are left out, and whether the crystal can be so doped or so heated isn't calculated.", "The remaining notes are on the crystal's structure and ground state.", "With spin–orbit coupling a gap in r²SCAN is usually too narrow, so it needn't be nearer the real one than the gap without."], "caution": "Some of these results are doubtful; see the notes after them.", "values": {"net_doping_per_cm3": [1e+18, 1e+19, 1e+20, 1e+21], "seebeck_coefficient_microvolt_per_K": {"300 K": [-664, -466, -274, -106], "600 K": [-748, -549, -352, -160], "900 K": [-784, -586, -388, -191]}, "seebeck_coefficient_with_scattering_by_density_of_states_microvolt_per_K": {"300 K": [-587, -390, -199, -64], "600 K": [-692, -494, -298, -121], "900 K": [-748, -550, -353, -166]}, "seebeck_coefficient_by_axis_microvolt_per_K": {"a": {"300 K": [-679, -482, -292, -135], "600 K": [-776, -578, -381, -189], "900 K": [-812, -614, -415, -218]}, "b": {"300 K": [-659, -461, -268, -101], "600 K": [-741, -542, -345, -154], "900 K": [-777, -579, -380, -184]}, "c": {"300 K": [-665, -468, -276, -103], "600 K": [-745, -547, -349, -156], "900 K": [-781, -582, -384, -187]}}, "conductivity_over_relaxation_time_1e18_per_ohm_m_s": {"300 K": [0.014, 0.13, 1.3, 11], "600 K": [0.01, 0.1, 1.0, 8.9], "900 K": [0.0081, 0.081, 0.81, 7.3]}, "conductivity_over_relaxation_time_by_axis_1e18_per_ohm_m_s": {"a": {"300 K": [0.0048, 0.047, 0.47, 4.5], "600 K": [0.0044, 0.044, 0.44, 4.2], "900 K": [0.004, 0.04, 0.4, 3.8]}, "b": {"300 K": [0.02, 0.2, 2.0, 16], "600 K": [0.014, 0.14, 1.4, 12], "900 K": [0.011, 0.11, 1.1, 9.9]}, "c": {"300 K": [0.016, 0.16, 1.5, 13], "600 K": [0.012, 0.12, 1.2, 10], "900 K": [0.0093, 0.092, 0.92, 8.3]}}, "fermi_level_above_the_conduction_band_bottom_eV": {"300 K": [-0.13, -0.07, -0.01, 0.08], "600 K": [-0.33, -0.21, -0.09, 0.05], "900 K": [-0.55, -0.37, -0.19, 0.0]}, "conductivity_mass_in_electron_masses": {"300 K": [2.1, 2.1, 2.1, 2.5], "600 K": [2.8, 2.8, 2.8, 3.2], "900 K": [3.5, 3.5, 3.5, 3.8]}, "seebeck_mass_in_electron_masses": {"300 K": [3.7, 3.7, 3.8, 3.9], "600 K": [3.6, 3.6, 3.6, 3.4], "900 K": [3.2, 3.2, 3.1, 3.0]}, "highest_power_factor_over_relaxation_time_1e10_W_per_m_K2_s": {"300 K": 14, "600 K": 23, "900 K": 27}, "doping_at_that_power_factor_per_cm3": {"300 K": 5e+20, "600 K": 8e+20, "900 K": 1e+21}, "seebeck_coefficient_at_that_power_factor_microvolt_per_K": {"300 K": -151, "600 K": -179, "900 K": -191}, "gap_of_these_bands_eV": 3.06}, "structure": {"cell": {"a": 5.965, "b": 5.624, "c": 8.436}, "sites": [["Bi", "4a", 0.062, 0.0049, 0], ["In", "4a", 0.0023, 0.5023, 0.2208], ["O", "4a", 0.0457, 0.611, 0.4619], ["O", "4a", 0.1671, 0.163, 0.2254], ["O", "4a", 0.2045, 0.197, 0.6427]], "relaxed_in": "r²SCAN", "starting_structure": "a calculated one from the Materials Project"}, "ground_state": {"method": "r²SCAN", "program": "dft", "energy_above_hull_meV_per_atom": 29, "magnetic_order": "none"}, "notes_on_the_results": {"notes": ["The bands have a gap of 3.06 eV, against a gap of 3.47 eV without spin–orbit coupling.", "Within 0.3 eV of their bottom, the conduction bands have minima at a point near k = (0.47, 0.47, 0.35) (2 valleys), at the zone-boundary point k = (0.5, 0.5, 0.5) (one valley, with one spin, 0.04 eV higher), at a point near k = (0.28, 0, 0) (2 valleys, with one spin, 0.07 eV higher), at Γ (one valley, 0.13 eV higher) and further off at other points. Here k is in the reciprocal axes of the conventional cell. Valleys with a barrier of under 15 meV between them count as one. Where the coupling parts the spins, a valley that is named for a point may lie beside it. Where two bands cross, the interpolation can make the crossing look like a valley.", "The sums count the calculated bands' states within 1.2 eV of the band edges, with BoltzTraP2's limit on the Fermi function's argument (fd._FD_XMAX) set to 60. For the second set, our script finds the mean squared velocity at each energy in bins of 0.005 meV, on up to eight randomly shifted k-meshes.", "BoltzTraP2 interpolated the bands from 558 k-points that symmetry leaves distinct, and misses further points near the edges by about 1 meV. The crystal's lattice planes lie up to 8.4 Å apart, so each k-point near a band edge was put on a line of 12 across the zone, at right angles to those planes. As a check, the sums were repeated with lines of half as many, and with a Fourier series that is smoother from one line to the next, each time with other random shifts. That changes the given tables of Seebeck coefficients and conductivities by 5% or less, with a coefficient's size taken as at least 86 μV/K and at most 500.", "The highest power factor is sought among the dopings of 10¹⁷ to 10²¹ per cm³ that give the coefficient the carriers' own sign, and leave the Fermi level within 0.5 eV of the gap. At 900 K it is still rising at one of those limits.", "The remaining notes are on the crystal's structure and ground state.", "Without spin–orbit coupling, a wide gap in r²SCAN of an oxide of Bi is typically within about 10% of the measured edge of absorption."]}, "run_times": {"this_property": ["r²SCAN+SOC single point with band energies, 5 runs (20 atoms, 36 k-points): from 43 s (bands at 36 k-points) to 4.2 min (bands at 159 k-points) on 16 vCPUs, summing to 12 min.", "BoltzTraP2, band interpolation and Boltzmann transport, 3 runs (20 atoms, 26 bands): from 25 s to 39 s (both of those: 558 irreducible k-points) on 4 vCPUs (AMD EPYC), summing to 94 s.", "BoltzTraP2, band interpolation and search for valleys (20 atoms, 26 bands, 246 irreducible k-points): 3 s on 4 vCPUs (AMD EPYC).", "Together these used 3.3 vCPU-hours."]}}